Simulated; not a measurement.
{"formula": "Nb2CrRu", "space_group": "Fm-3m", "property": "plasma frequency and Fermi velocity", "method": {"name": "r²SCAN", "program": "The DFT code and BoltzTraP2 26.3.1", "known_error": "In our tests on 28 metals, its plasma frequencies missed the measured ones by 13% in the median and were mostly too high, most of all in the magnets Fe and FeSn, at 1.7 and 2.6 times the measured."}, "notes": ["BoltzTraP2 interpolated the bands from 680 irreducible k-points. The sums over the Fermi surface are at 300 K, without spin–orbit coupling. The plasma frequency is Drude's, unscreened. All electrons are taken to have one mean free path λ, which isn't calculated. Correlations that make electrons heavier are left out.", "The remaining notes are on the crystal's structure and ground state.", "r²SCAN puts the magnetic metals Cr, Fe and Co too low in energy beside many of their compounds, so one that has been made can seem unstable, most of all where that element is among its competing phases."], "values": {"plasma_frequency_eV": 4.19, "rms_fermi_velocity_1e5_m_per_s": 5.18, "resistivity_times_mean_free_path_1e-16_ohm_m2": 15.8}, "structure": {"cell": {"a": 6.249}, "sites": [["Nb", "8c", 0.25, 0.25, 0.25], ["Cr", "4a", 0, 0, 0], ["Ru", "4b", 0.5, 0.5, 0.5]], "relaxed_in": "r²SCAN", "starting_structure": "a calculated one from the Alexandria database"}, "ground_state": {"method": "r²SCAN", "program": "dft", "energy_above_hull_meV_per_atom": 71, "magnetic_order": "none"}, "notes_on_the_results": {"notes": ["On their own k-mesh, these sums have 0.38 states per eV and atom at the Fermi level."]}, "run_times": {"this_property": ["r²SCAN single point with band energies, 7 runs (4 atoms, 9×9×9 k-mesh): from 5 s (bands at 56 k-points) to 9 s (bands at 680 k-points) on 4 vCPUs (AMD EPYC), summing to 49 s.", "BoltzTraP2, band interpolation and Boltzmann transport, 4 runs (4 atoms, 4 bands): from 6 s (56 irreducible k-points) to 14 s (680 irreducible k-points) on 4 vCPUs, summing to 36 s.", "Together these used 5.7 vCPU-minutes."]}}